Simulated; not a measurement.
{"material": "amorphous SiO₂/largely crystalline HfO₂ with an oxide layer of 50% Ce and 50% Nb", "family": "dipole layers between amorphous silica and largely crystalline hafnia", "design": {"dopant": "Nb", "codopant": "Ce", "share": 50}, "added_cations_1e14_per_cm2": {"Ce": 3.63, "Nb": 3.63}, "method": "Learned potentials made this structure. NEP89 quenched the two films, and PET-MAD relaxed them, and then, with every mass set to 25 u, melted the middle of the stack at 5000 K, held it at 3200 K for 4.5 ps, cooled it to 1400 K in 9 ps and then to 100 K, and relaxed it. r²SCAN at 500 eV (PAW, Γ point, dipole correction) then relaxed it for up to 12 steps, towards 0.12 eV/Å. Atoms tagged 0 stayed where the potentials put them, and those tagged 2 moved as one body. The undoped stacks' and crystalline oxides' values were calculated beforehand in the DFT code, with the same PAW files. A threshold shift is the vacuum step of a blank, which is the same stack with a layer of HfO₂, less this stack's.", "check_against_measurements": "This method missed its check: for six elements, differences between mean shifts were 0.32 V off, where 0.25 was allowed and predicting no change gives 0.44. That supports a large change's direction, and not its size. The other quantities are unchecked. No measured shift was compared for Ce. No measured shift was compared for Nb.", "limits": "There is no silicon channel, gate metal or fixed charge, and the layer was put at the interface by hand. The potentials have no explicit long-range electrostatics. PET-MAD's energies favour large dipoles more than r²SCAN's do, so it probably exaggerates differences between layers. The slab's free faces can set its gap. The melt's height is fixed by an assumed volume for each oxide, which the added thickness mostly repeats.", "note": "This is one small glass. Its step scatters from glass to glass by 0.6 to 1.2 V, depending on the layer, so only the mean of many is a prediction. A state's shares are as the DFT code divides it among the atoms, and another division would give other shares.", "zero_of_the_shifts": "The blank only adds HfO₂ to HfO₂, which should shift nothing, yet its vacuum step lies 0.26 ± 0.05 V from that of the stack with no layer, for an unknown cause. So the zero of these shifts is unsure by about that much, and those from the blank were mostly more negative than the measured ones.", "threshold_shift_of_all_cells_V": {"mean": -0.477, "standard_error": 0.052, "cells": 123, "mean_from_the_stack_with_no_layer": -0.204}, "r2SCAN": {"vacuum_step_hafnia_less_silica_eV": -1.024, "slab_gap_eV": 1.475, "highest_filled_state_shares": {"O": 0.93, "Si": 0.0, "Hf": 0.04, "Ce": 0.03, "Nb": 0.0}, "lowest_empty_state_shares": {"O": 0.04, "Si": 0.0, "Hf": 0.0, "Ce": 0.96, "Nb": 0.0}, "threshold_shift_V": 0.276, "largest_force_left_eV_per_angstrom": 0.063, "dopants": {"Ce": {"effective_coordination_number": 4.13, "oxygen_bond_angstrom": 2.19, "share_of_its_oxygens_on_Si": 0.17, "share_of_its_oxygens_on_Hf": 0.5}, "Nb": {"effective_coordination_number": 4.09, "oxygen_bond_angstrom": 1.884, "share_of_its_oxygens_on_Si": 0.24, "share_of_its_oxygens_on_Hf": 0.41}}, "Si_O_Si_bridges": 44, "oxygens_on_one_Si": 8, "O_O_bonds": 0}, "structure_from_the_learned_potentials": {"cell_angstrom": [10.5, 10.5, 30.0], "elements": "O Si Si O Si Si O O O O O O O O Si Si O Si O O Si O Si O O O O O O O O O Si Si Si Si O Si O O O O O O O O O Si Si Si O O Si O Si Si Si O O Si O Si O O O O O O O O Si O O O O Hf O Hf Hf O O Hf O O Hf O O O O O O O O O Hf O O O O Hf Hf O Hf Hf Hf O O Hf O Hf O O Hf Hf Hf O Hf O Hf Hf O Hf O O O O O O O O O O O O Hf O O Hf O O Hf Hf O O O Ce O O O O O Nb O O Ce O Ce Nb O O Nb O O Ce O Nb O O O O", "tags": "00111101010010011110101010000111100000111001111110000100010111100000100121211221211121122222111212121221122221222221121211111112212111122221121211111111111111111111111111", "positions_angstrom": [[3.792, 8.636, 7.868], [7.759, 6.128, 6.134], [10.368, 0.325, 11.077], [6.583, 0.924, 10.603], [0.287, 8.55, 9.212], [2.28, 9.343, 11.141], [2.529, 9.743, 5.938], [3.959, 5.025, 10.023], [0.84, 8.974, 7.742], [9.741, 7.278, 9.262], [9.82, 1.981, 8.27], [0.315, 0.647, 6.25], [1.572, 8.242, 10.157], [5.934, 2.507, 5.844], [5.158, 8.145, 8.609], [6.555, 10.034, 13.968], [8.046, 2.866, 11.69], [3.162, 1.247, 9.32], [5.775, 9.291, 12.715], [5.305, 6.587, 8.226], [3.953, 4.356, 13.747], [7.894, 6.068, 7.746], [6.316, 5.581, 12.79], [7.062, 10.428, 5.798], [6.479, 3.26, 9.672], [6.581, 5.103, 5.686], [7.075, 1.338, 7.996], [5.059, 8.904, 5.561], [7.426, 7.683, 5.726], [5.207, 8.317, 10.223], [3.336, 8.552, 12.067], [5.629, 10.048, 15.307], [7.556, 3.976, 10.619], [0.003, 4.905, 6.273], [1.467, 10.311, 7.023], [2.9, 5.617, 6.068], [6.392, 8.9, 7.866], [5.436, 4.038, 6.152], [3.073, 4.476, 12.39], [5.261, 6.798, 12.492], [8.973, 0.442, 11.866], [0.161, 3.307, 6.12], [8.515, 2.015, 5.947], [7.039, 5.299, 11.351], [1.065, 10.099, 11.935], [4.03, 5.531, 14.877], [3.136, 2.541, 10.366], [7.598, 1.287, 11.857], [6.119, 1.708, 9.227], [7.073, 1.446, 6.378], [10.377, 5.223, 7.872], [4.625, 1.343, 8.576], [3.629, 8.592, 6.232], [8.881, 4.596, 9.764], [6.535, 8.962, 6.227], [9.963, 1.967, 6.65], [4.356, 5.309, 8.491], [7.703, 8.362, 16.943], [9.2, 5.596, 5.552], [2.852, 4.116, 10.83], [3.111, 10.456, 10.307], [4.919, 8.25, 11.839], [10.036, 9.847, 9.814], [1.372, 5.433, 5.6], [4.016, 4.548, 5.48], [2.956, 5.472, 7.693], [5.168, 4.098, 7.767], [2.117, 0.875, 8.097], [0.408, 1.782, 10.635], [3.246, 7.139, 5.66], [9.157, 5.873, 8.725], [6.936, 0.979, 13.302], [4.257, 7.418, 24.52], [0.834, 1.161, 20.613], [0.76, 10.232, 24.475], [5.961, 0.028, 20.357], [4.326, 9.139, 20.914], [0.759, 3.612, 22.985], [4.26, 8.864, 22.998], [4.275, 2.651, 16.961], [6.012, 5.027, 22.503], [2.58, 5.055, 20.269], [4.505, 7.44, 17.099], [6.587, 5.776, 16.647], [4.259, 3.611, 22.987], [5.824, 9.192, 18.812], [2.782, 10.426, 15.906], [6.011, 10.277, 22.513], [0.758, 4.977, 24.46], [7.757, 10.231, 24.474], [7.761, 4.978, 24.46], [2.51, 5.026, 22.504], [7.769, 3.975, 20.86], [4.043, 6.385, 20.768], [2.569, 10.457, 20.367], [7.757, 2.174, 24.516], [1.246, 4.716, 15.79], [7.757, 7.418, 24.518], [9.572, 3.777, 18.764], [6.008, 6.273, 24.09], [7.676, 8.101, 18.963], [4.257, 2.172, 24.518], [0.759, 8.865, 23.0], [0.758, 2.425, 18.973], [7.903, 2.414, 19.261], [2.51, 2.497, 22.702], [9.509, 7.751, 22.708], [7.759, 8.864, 22.999], [9.508, 10.277, 22.518], [5.806, 4.95, 20.3], [6.008, 7.75, 22.707], [2.508, 10.278, 22.515], [9.508, 6.272, 24.09], [9.507, 1.03, 24.099], [2.509, 6.273, 24.09], [9.275, 6.408, 16.387], [9.648, 5.055, 20.4], [0.759, 2.174, 24.514], [9.575, 10.432, 20.429], [6.008, 1.026, 24.097], [0.7, 6.328, 20.386], [0.938, 7.893, 19.084], [1.862, 0.71, 18.412], [0.82, 9.098, 20.831], [0.755, 3.786, 20.795], [3.187, 3.093, 14.492], [4.219, 3.802, 20.888], [9.508, 2.498, 22.704], [4.263, 10.23, 24.472], [6.908, 4.083, 18.578], [4.26, 4.977, 24.46], [8.679, 3.955, 16.016], [0.666, 8.556, 17.082], [9.572, 8.916, 19.059], [4.339, 7.636, 19.233], [9.51, 5.026, 22.502], [6.007, 2.498, 22.703], [7.758, 3.613, 22.985], [2.51, 7.752, 22.708], [8.761, 6.28, 19.008], [9.362, 8.473, 15.621], [2.509, 1.028, 24.098], [7.72, 9.135, 20.786], [0.759, 7.418, 24.519], [10.096, 7.295, 14.174], [3.447, 4.994, 17.025], [6.482, 1.222, 18.552], [1.288, 4.485, 10.6], [5.49, 4.226, 13.196], [1.702, 3.25, 8.317], [0.795, 2.008, 16.612], [1.191, 10.407, 16.688], [7.776, 1.156, 20.797], [6.302, 6.818, 19.709], [9.581, 5.349, 14.471], [7.783, 9.039, 14.391], [4.628, 0.822, 17.29], [8.143, 5.077, 17.354], [10.283, 10.267, 15.434], [0.111, 3.308, 13.834], [1.346, 3.041, 15.116], [7.366, 6.002, 13.924], [2.438, 6.476, 18.604], [5.928, 7.561, 15.668], [2.686, 8.923, 19.026], [0.365, 3.241, 9.367], [4.216, 0.958, 19.818], [2.192, 3.8, 18.634], [9.494, 1.217, 18.805], [4.565, 5.138, 18.662]]}, "structure_after_r2SCAN": {"cell_angstrom": [10.5, 10.5, 30.0], "elements": "O Si Si O Si Si O O O O O O O O Si Si O Si O O Si O Si O O O O O O O O O Si Si Si Si O Si O O O O O O O O O Si Si Si O O Si O Si Si Si O O Si O Si O O O O O O O O Si O O O O Hf O Hf Hf O O Hf O O Hf O O O O O O O O O Hf O O O O Hf Hf O Hf Hf Hf O O Hf O Hf O O Hf Hf Hf O Hf O Hf Hf O Hf O O O O O O O O O O O O Hf O O Hf O O Hf Hf O O O Ce O O O O O Nb O O Ce O Ce Nb O O Nb O O Ce O Nb O O O O", "tags": "00111101010010011110101010000111100000111001111110000100010111100000100121211221211121122222111212121221122221222221121211111112212111122221121211111111111111111111111111", "positions_angstrom": [[3.792, 8.636, 7.868], [7.759, 6.128, 6.134], [10.352, 0.342, 11.054], [6.574, 0.935, 10.598], [0.272, 8.558, 9.207], [2.246, 9.353, 11.137], [2.529, 9.743, 5.938], [3.964, 5.035, 10.02], [0.84, 8.974, 7.742], [9.734, 7.28, 9.256], [9.82, 1.981, 8.27], [0.315, 0.647, 6.25], [1.555, 8.252, 10.15], [5.934, 2.507, 5.844], [5.158, 8.145, 8.609], [6.532, 10.0, 13.887], [8.02, 2.895, 11.685], [3.16, 1.244, 9.314], [5.711, 9.307, 12.647], [5.305, 6.587, 8.226], [3.922, 4.244, 13.581], [7.894, 6.068, 7.746], [6.236, 5.551, 12.666], [7.062, 10.428, 5.798], [6.475, 3.26, 9.646], [6.581, 5.103, 5.686], [7.075, 1.338, 7.996], [5.059, 8.904, 5.561], [7.426, 7.683, 5.726], [5.181, 8.335, 10.208], [3.29, 8.547, 12.06], [5.607, 9.991, 15.225], [7.549, 3.98, 10.579], [0.003, 4.905, 6.273], [1.467, 10.311, 7.023], [2.9, 5.617, 6.068], [6.392, 8.9, 7.866], [5.436, 4.038, 6.152], [2.959, 4.489, 12.316], [5.2, 6.789, 12.429], [8.958, 0.469, 11.84], [0.161, 3.307, 6.12], [8.515, 2.015, 5.947], [7.03, 5.333, 11.26], [1.031, 10.105, 11.925], [4.032, 5.413, 14.695], [3.092, 2.565, 10.319], [7.586, 1.305, 11.847], [6.114, 1.706, 9.221], [7.073, 1.446, 6.378], [10.377, 5.223, 7.872], [4.625, 1.343, 8.576], [3.629, 8.592, 6.232], [8.884, 4.591, 9.75], [6.535, 8.962, 6.227], [9.963, 1.967, 6.65], [4.356, 5.309, 8.491], [7.656, 8.146, 16.659], [9.2, 5.596, 5.552], [2.807, 4.14, 10.756], [3.092, 10.474, 10.323], [4.863, 8.251, 11.802], [10.021, 9.859, 9.795], [1.372, 5.433, 5.6], [4.016, 4.548, 5.48], [2.956, 5.472, 7.693], [5.168, 4.098, 7.767], [2.117, 0.875, 8.097], [0.414, 1.787, 10.61], [3.246, 7.139, 5.66], [9.157, 5.873, 8.725], [6.915, 0.971, 13.283], [4.167, 7.081, 24.19], [0.752, 0.84, 20.266], [0.67, 9.895, 24.145], [5.884, -0.283, 20.048], [4.246, 8.829, 20.585], [0.669, 3.275, 22.655], [4.17, 8.527, 22.668], [4.192, 2.518, 16.715], [5.921, 4.69, 22.174], [2.501, 4.764, 19.974], [4.395, 7.226, 16.818], [6.562, 5.68, 16.509], [4.168, 3.274, 22.658], [5.765, 8.893, 18.501], [2.696, 10.3, 15.515], [5.921, 9.94, 22.184], [0.668, 4.64, 24.13], [7.666, 9.894, 24.145], [7.671, 4.641, 24.13], [2.419, 4.689, 22.174], [7.69, 3.642, 20.524], [3.952, 6.089, 20.496], [2.483, 10.152, 20.057], [7.666, 1.837, 24.186], [1.174, 4.502, 15.512], [7.666, 7.081, 24.189], [9.487, 3.504, 18.413], [5.918, 5.936, 23.76], [7.593, 7.795, 18.675], [4.167, 1.835, 24.188], [0.669, 8.528, 22.671], [0.682, 2.154, 18.648], [7.822, 2.111, 18.929], [2.419, 2.16, 22.373], [9.419, 7.414, 22.379], [7.669, 8.528, 22.669], [9.417, 9.94, 22.189], [5.733, 4.652, 19.999], [5.918, 7.414, 22.378], [2.418, 9.941, 22.186], [9.418, 5.935, 23.76], [9.417, 0.693, 23.77], [2.418, 5.936, 23.76], [9.261, 6.173, 16.126], [9.575, 4.742, 20.088], [0.669, 1.837, 24.185], [9.495, 10.134, 20.103], [5.918, 0.689, 23.767], [0.616, 6.017, 20.064], [0.85, 7.6, 18.77], [1.873, 0.485, 18.075], [0.734, 8.783, 20.503], [0.656, 3.458, 20.462], [3.189, 2.948, 14.287], [4.14, 3.495, 20.549], [9.418, 2.162, 22.375], [4.173, 9.893, 24.142], [6.828, 3.785, 18.24], [4.17, 4.64, 24.131], [8.55, 3.756, 15.657], [0.623, 8.335, 16.766], [9.488, 8.632, 18.728], [4.261, 7.346, 18.959], [9.419, 4.689, 22.173], [5.917, 2.161, 22.374], [7.667, 3.276, 22.656], [2.419, 7.415, 22.378], [8.688, 5.994, 18.724], [9.322, 8.277, 15.378], [2.418, 0.691, 23.768], [7.642, 8.817, 20.468], [0.669, 7.081, 24.189], [9.993, 7.129, 13.883], [3.365, 4.767, 16.755], [6.364, 0.956, 18.247], [1.26, 4.546, 10.496], [5.432, 4.149, 12.952], [1.708, 3.248, 8.254], [0.73, 1.804, 16.326], [1.143, 10.193, 16.374], [7.7, 0.839, 20.457], [6.224, 6.532, 19.455], [9.529, 5.168, 14.223], [7.738, 8.96, 14.209], [4.496, 0.656, 17.051], [8.068, 4.811, 17.084], [10.201, 10.094, 15.178], [0.08, 3.095, 13.554], [1.306, 2.831, 14.827], [7.241, 5.937, 13.849], [2.363, 6.202, 18.317], [5.871, 7.434, 15.452], [2.59, 8.64, 18.706], [0.384, 3.237, 9.321], [4.141, 0.657, 19.538], [2.097, 3.542, 18.323], [9.424, 0.932, 18.474], [4.493, 4.932, 18.395]]}, "run_times": ["melt and quench of 2 cells with the learned potential PET-MAD, 64 runs (170 atoms): 2,594 to 6,460 s each on 4 vCPUs (AMD EPYC, Intel Xeon).", "r²SCAN relaxation, 128 runs (170 atoms): 470 to 13,228 s each on 16 vCPUs (AMD EPYC, Intel Xeon).", "HSE06 single point, 4 runs (170 atoms): 803 to 1,091 s each on 16 vCPUs (AMD EPYC)."]}